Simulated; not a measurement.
{"formula": "Mn3C2", "space_group": "R-3c", "property": "magnetic moments under pressure", "method": {"name": "r²SCAN, from cells of slightly less and more volume with the shape and atoms relaxed, at 0 K", "program": "dft", "known_error": "In our tests of r²SCAN on three strongly magnetic metals, the net moment's fall with pressure was within 12% of the measured one in two of them, but three times too small in YFe₂, and in 29 crystals whose d ln m/d ln V was 1 or more, another meta-GGA found no magnetic order in half, and typically differed by a factor of two in the rest."}, "notes": ["r²SCAN can give V, Cr or Mn moments that are too large, or that the real metal lacks, and may then make it far too soft. In one test, on ten metals in which a third or more of the atoms were of those elements and had at least 1 μB, three bulk moduli were 24 to 43% below the measured ones, and the rest within 18%.", "The remaining notes are on the crystal's structure and ground state.", "r²SCAN can give a metal moments that are too large, or that the real one lacks, and can choose the wrong order."], "structure": {"cell": {"a": 4.987, "c": 13.293}, "sites": [["Mn", "18e", 0.3176, 0, 0.25], ["C", "12c", 0, 0, 0.1543]], "relaxed_in": "r²SCAN", "starting_structure": "a calculated one from the Alexandria database"}, "values": {"log_moment_slope_with_log_volume": 0.75, "hydrostatic_bulk_modulus_GPa": 241}, "ground_state": {"method": "r²SCAN", "program": "dft", "energy_above_hull_meV_per_atom": 61, "magnetic_order": "ferromagnetic"}, "notes_on_the_results": {"notes": ["With 2% less and more volume (steps of 0.02 in ln V), and the shape and atoms relaxed, in the same magnetic order, the pressure changes by +5.05 and −4.60 GPa, which is a bulk modulus of 241 GPa. Each 1% of volume changes a by 0.32% and c by 0.35%.", "The integral of the spin density's size, which is 1.62 μB per atom, changes by −1.47% when squeezed and by +1.52% when stretched, so d ln m/d ln V is 0.75. The net moment changes by −0.061 and +0.063 μB per formula unit."]}, "run_times": {"this_property": ["r²SCAN relaxation in a fixed cell, 5 runs (10 atoms, 1,024 k-points, spin-polarised): from 9 s (1 step) to 21 s (4 steps) on 16 vCPUs (AMD EPYC), summing to 77 s."]}}